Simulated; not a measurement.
{"formula": "CeMgGa", "space_group": "P-62m", "property": "a calculation that gave no result", "of": {"calculation": "the Raman spectrum"}, "method": {"name": "the Raman spectrum, for the crystal as relaxed in r²SCAN", "program": "dft"}, "notes": ["The remaining notes are on the crystal's structure and ground state.", "r²SCAN leaves the 4f electron of trivalent Ce at the Fermi level, which can make an insulator a metal. A partly filled 4f shell has several states in r²SCAN, and a calculation can end in one that is up to 0.1 eV per atom above the lowest.", "r²SCAN can give a metal moments that are too large, or that the real one lacks, and can choose the wrong order."], "caution": "The crystal's structure or ground state is in some doubt; see the notes after the results.", "structure": {"cell": {"a": 7.489, "c": 4.587}, "sites": [["Ce", "3f", 0.4235, 0, 0], ["Mg", "3g", 0.7583, 0, 0.5], ["Ga", "1a", 0, 0, 0], ["Ga", "2d", "1/3", "2/3", 0.5]], "relaxed_in": "r²SCAN", "starting_structure": "a measured one from the Crystallography Open Database"}, "ground_state": {"method": "r²SCAN", "program": "dft", "energy_above_hull_meV_per_atom": 0, "magnetic_order": "antiferromagnetic", "kind_of_order_is_decided_in_this_method": false}, "notes_on_the_results": {"notes": ["The electrons, or their response, did not reach self-consistency.", "The remaining notes are on the crystal's structure and ground state.", "The magnetic order is undecided, since the states that were compared may fill their orbitals differently."]}, "run_times": {"this_calculation": ["r²SCAN finite-difference Γ-point phonons with their ground state, with its SCF unconverged, 2 runs (18 atoms, 294 k-points, spin-polarised): 18 min to 1.7 h each on 16 vCPUs (Intel Xeon)."]}}